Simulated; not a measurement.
{"formula": "Sr6AsP2Cl3", "space_group": "C2/m", "property": "spin–orbit splittings at the band edges", "method": {"name": "r²SCAN with spin–orbit coupling", "program": "dft", "known_error": "In our tests on 11 semiconductors with no atom heavier than tellurium, r²SCAN's split-off energies were typically 5% under the measured ones (in Carrier and Wei, arXiv:cond-mat/0403409), while its gaps are usually too narrow, and its spin splittings have had only one test against measurement (Sakano et al., arXiv:1205.3005)."}, "notes": ["The bands, and so the gap, were made self-consistent with spin–orbit coupling, with no atom moved.", "The crystal has an inversion, which with time reversal keeps every level twofold, so no band's spins are split.", "Coordinates of k are in the reciprocal axes of the conventional cell.", "The remaining notes are on the crystal's structure and ground state.", "The gap in r²SCAN+rVV10 is typically 20 to 30% too narrow, by our tests."], "values": {"r²SCAN_gap_without_the_coupling_eV": 1.68, "r²SCAN_gap_with_the_coupling_eV": 1.64, "valence_top_at": "Γ", "conduction_bottom_at": "zone-boundary point k = (0.5, 0.5, −0.5)", "valence_spin_splitting_meV": 0, "valence_spin_splitting_coefficient_α_eV_Å": 0, "conduction_spin_splitting_meV": 0, "conduction_spin_splitting_coefficient_α_eV_Å": 0}, "structure": {"cell": {"a": 7.686, "b": 13.312, "c": 7.463, "beta": 110.07}, "sites": [["Sr", "4i", 0.2635, 0, 0.7767], ["Sr", "8j", 0.2431, 0.1689, 0.2225], ["As", "2a", 0, 0, 0], ["P", "4g", 0, 0.3334, 0], ["Cl", "2d", 0, 0.5, 0.5], ["Cl", "4h", 0, 0.1676, 0.5]], "relaxed_in": "r²SCAN+rVV10", "starting_structure": "a calculated one from the Alexandria database"}, "ground_state": {"method": "r²SCAN+rVV10", "program": "dft", "energy_above_hull_meV_per_atom": 16, "magnetic_order": "none"}, "notes_on_the_results": {"notes": ["Without the coupling, neither edge is a threefold level that lies clear of the other bands, so no split-off energy is given."]}, "run_times": {"this_property": ["r²SCAN single point, 2 runs (12 atoms): 5 s (3×3×3 k-mesh) and 20 s (5×5×5 k-mesh) on 4 vCPUs.", "r²SCAN single point with band energies (12 atoms, 3×3×3 k-mesh, bands at 77 k-points): 11 s on 16 vCPUs (Intel Xeon).", "r²SCAN single point with band energies (12 atoms, 3×3×3 k-mesh, bands at 18 k-points): 9 s on 4 vCPUs (Intel Xeon).", "r²SCAN+SOC single point with band energies (12 atoms, 3×3×3 k-mesh, with a search for the band edges over many further k-points): 16 s on 16 vCPUs (Intel Xeon).", "Together these used 9.5 vCPU-minutes."]}}